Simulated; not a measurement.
{"formula": "Mn2P", "space_group": "P-62m", "property": "relaxed structure and formation energy", "method": {"name": "r²SCAN", "program": "dft", "known_error": "On magnetic metals in our tests, it missed measured formation enthalpies by 0.08 eV per atom and volumes by 2% on average. Its competing phases and elements may have used one too. Put on one zero, their energies agreed within 0.13 meV per atom in nine of ten, but about one magnetic run in fifty ended in another state."}, "notes": ["A learned potential took the relaxation's first steps, and DFT finished it. No distortion of lower symmetry was looked for, except any that an order of spins or orbitals brings, so the crystal may be unstable against one.", "The hull is built from a list of measured and predicted phases of these elements, in the same method. Most of those were relaxed by a learned potential and then loosely by DFT, which in a few left the potential's cell as it was.", "In our tests the cohesive energies of 22 transition metals missed by 0.4 eV per atom on average, and a compound carries its elements' errors in proportion.", "The states at the Fermi level are averaged over about 0.1 eV.", "A label such as Mn1 counts that element's sites, in the structure's order.", "The formation energy is relative to antiferromagnetic δ-Mn (lower in r²SCAN than its usual form) and black P (measured enthalpies usually start from red P or else from white P, which lies higher).", "A real form can lie above another if it is made at high pressure or temperature. DFT can also misrank two forms, as r²SCAN puts rutile above anatase, and hcp Co above bcc.", "r²SCAN can give a metal moments that are too large, or that the real one lacks, and can choose the wrong order.", "r²SCAN's large moments on Mn made several metals' volumes over 5% too large in our tests."], "caution": "Some of these results are doubtful; see the notes after them.", "values": {"formation_energy_eV_per_atom": -0.54, "energy_above_hull_meV_per_atom": 13, "cohesive_energy_eV_per_atom": 3.82, "band_gap_eV": 0.0, "states_at_fermi_level_per_eV_per_atom": 0.48, "unenhanced_sommerfeld_coefficient_mJ_per_K2_per_mol_of_atoms": 1.13, "density_g_per_cm3": 6.26, "volume_Å3_per_atom": 12.45, "magnetic_order": "ferrimagnetic", "kind_of_order_is_decided_in_this_method": false, "net_moment_μB_per_formula_unit": 4.12, "dimensions_of_bonding": 3, "is_polar": false, "nearest_neighbours_Å": {"Mn–P": 2.32}, "neighbours": {"Mn1": "5 P (1 at 2.51 and 4 at 2.53 Å) and 6 Mn (2 at 2.68 and 4 at 2.78 Å)", "Mn2": "4 P (2 at 2.32 and 2 at 2.33 Å) and 8 Mn (2 at 2.68, 2 at 2.74 and 4 at 2.78 Å) [MnP₄ tetrahedron, angles 94 to 116°]", "P1": "9 Mn (6 at 2.32 and 3 at 2.51 Å) [PMn₉ tricapped trigonal prism]", "P2": "9 Mn (3 at 2.33 and 6 at 2.53 Å)"}, "lowest_mixture_of_other_formulas": [{"formula": "Mn12P7", "space_group": "P-6", "share_of_atoms": 0.704, "formation_energy_eV_per_atom": -0.539, "structure_is_by_analogy": true}, {"formula": "Mn3P", "space_group": "P4_2/n", "share_of_atoms": 0.296, "formation_energy_eV_per_atom": -0.412, "structure_is_by_analogy": true}], "energy_above_that_mixture_meV_per_atom": -39}, "measured": ["Measured at an unlisted temperature: a = 6.074 Å and c = 3.454 Å (Acta Chemica Scandinavica 16, 992, 1962; COD 1539073). The relaxed volume is 1.5% larger. In the measured cell, the relaxed fractional coordinates put every atom within 0.01 Å of its measured place.", "The measured magnetic order is antiferromagnetic, down to 2 K, by magnetic susceptibility, on a single crystal (Na et al., Chinese Physics Letters, 2020).", "The measured ordered moment of its Mn atoms is 0.84 μB, the largest, on two thirds of the pyramidal Mn, by neutron diffraction, on a polycrystal (quoted by Na et al., Chinese Physics Letters, 2020).", "The measured Néel temperature is 103 K, by resistivity and magnetic susceptibility, on a single crystal (Na et al., Chinese Physics Letters, 2020).", "The measured heat capacity is 24.51 J/(K·mol of atoms), at 298 K, by adiabatic calorimetry (Grandjean et al., Journal of Chemical Thermodynamics, 1977).", "The measured standard entropy is 30.34 J/(K·mol of atoms), at 298 K, by adiabatic calorimetry (Grandjean et al., Journal of Chemical Thermodynamics, 1977).", "The measured Sommerfeld coefficient is 23.7 mJ/K² per mole of formula units, by adiabatic calorimetry (Grandjean et al., Journal of Chemical Thermodynamics, 1977).", "A real order can be non-collinear, or repeat over a longer distance than any of the few arrangements that are calculated.", "An ordered moment that is measured by neutrons includes the orbital part, and in an antiferromagnet is lowered by zero-point fluctuations of the spins, while a calculated one is the spin within a sphere.", "Measured: Sommerfeld coefficient 7.9 mJ/(K² mol of atoms) (by adiabatic calorimetry).", "Measured: density 6.32 g/cm³ (Fe2P type).", "Measured: density 6.333 g/cm³ (X-ray).", "Measured: volume 12.26 Å³/atom (diffraction)."], "structure": {"cell": {"a": 6.163, "c": 3.405}, "sites": [["Mn", "3f", 0.4068, 0, 0], ["Mn", "3g", 0.7437, 0, 0.5], ["P", "1a", 0, 0, 0], ["P", "2d", "1/3", "2/3", 0.5]], "relaxed_in": "r²SCAN", "before_relaxation": {"source": "a measured one from the Crystallography Open Database", "space_group": "P-62m", "cell": {"a": 6.074, "c": 3.454}, "sites": [["Mn", "3f", 0.4057, 0, 0], ["Mn", "3g", 0.7454, 0, 0.5], ["P", "1a", 0, 0, 0], ["P", "2d", "1/3", "2/3", 0.5]]}}, "notes_on_the_results": {"notes": ["Through its 5 P, Mn1 shares edges with 12 Mn, and corners with 16 Mn (Mn–P–Mn 120 to 138°). Through its 4 P, Mn2 shares edges with 8 Mn, and corners with 16 Mn (Mn–P–Mn 94 to 140°).", "The crystal lies 13 meV per atom above another structure of this formula, one built by analogy with a form of V₂P, in space group Pnma. That structure has a formation energy of −0.553 eV per atom and 12.0 Å³ per atom, and is listed with 12 atoms in its primitive cell. On its own mesh of k-points, that structure's gap is zero in r²SCAN (a full calculation may find another magnetic order, and a gap that differs by about 1 eV).", "The Mn₃P in the mixture lies 21 meV per atom below a measured form, which is in space group I-4 (COD 1537683).", "The relaxed crystal is itself among the listed phases, one from the Materials Project, and the Materials Project or the COD lists a sample in its space group.", "The magnetic order is undecided, since the lowest states are too close to rank with confidence.", "A non-collinear magnetic order, of which none was calculated, is likely to be lower.", "In its magnetic order, a distortion shifts atoms by up to 0.10 Å, which is averaged out in the structure that is given."]}, "run_times": {"relaxation_and_ground_state": ["r²SCAN single point, 10 runs (9 atoms, spin-polarised): from 10 s (112 k-points) to 30 s (960 k-points) on 4 vCPUs (AMD EPYC), summing to 3.5 min.", "r²SCAN single point, 21 runs (spin-polarised): from 9 s (18 atoms, 6×6×6 k-mesh, light settings) to 77 s (18 atoms, 288 k-points, light settings) on 16 vCPUs (AMD EPYC), summing to 8.8 min.", "r²SCAN relaxation, 8 runs (spin-polarised): from 14 s (9 atoms, 539 k-points, 6 steps) to 48 s (18 atoms, 180 k-points, 7 steps) on 16 vCPUs (AMD EPYC), summing to 4.0 min.", "r²SCAN single point with band energies (9 atoms, 960 k-points, bands at 328 k-points, spin-polarised): 36 s on 16 vCPUs (AMD EPYC).", "Together these used 3.8 vCPU-hours."]}}